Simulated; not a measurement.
{"material": "amorphous Al₆₁B₃₉ oxide", "family": "silicate glasses and oxynitrides", "design": {"base": "Al", "second": "B", "second_percent": 39, "third": null, "third_percent": 0, "fourth": null, "fourth_percent": 0, "nitrogen": 0}, "nominal_atomic_percent": {"Al": 24.4, "B": 15.6, "O": 60.0}, "method": "One cell of this glass, which learned potentials quenched from the melt and DFT then relaxed. One cell's values scatter about the glass's. Springs kept the hot anions from pairing. So fast a quench leaves more disorder than a real glass has, and the composition may really crystallise or unmix. VASP then calculated the cells in r²SCAN+rVV10 at one k-point, without spin. A learned potential proposes how the ions follow a strain or a field, and directions in which it slides are pinned. That can leave one cell's modulus a fifth too high. The moduli are Voigt's averages, an upper bound. Neighbours are counted within 1.32 times the cation's usual distance to its three nearest anions, and their means are over the cations. The mean bond length averages each kind of bond's median. The formation energy is from the elements' crystals and molecules, with no correction. The electrons' responses are plain r²SCAN's. The spectrum is of independent electrons on a finer mesh, with the empty bands raised by HSE06's shift. Tauc's line is fitted where α is 30,000 to 200,000 per cm, and no gap is given where it ends well below the cells' lowest transitions. The index is at 633 nm, from ε∞ in a finite field, with that spectrum's dispersion.", "check_against_measurements": {"summary": "Against measurements on dense films and bulk glasses of oxides and oxynitrides, this method's mean error, and its root-mean-square error in a change, were: density 1% low and 5% (45 cases); Young's modulus 18% low and 21% (29 cases); index 1% high and 3% (34 cases); dielectric constant κ 3% low and 37% (76 cases); Tauc gap 13% low and 23% (31 cases, and 1 with no value). Over amorphous materials of all sorts, they were 1% high and 2% for 50 bond lengths, and 1% high and 13% for 53 coordination numbers. No formation energy or thermal conductivity was compared.", "properties": {"density": {"bar": "met", "least_change_taken_as_resolved": "12%"}, "Young's modulus": {"bar": "missed, with an error in a change of 21% (23% among films), against a bar of 11% and 64% for predicting no change", "least_change_taken_as_resolved": "26%"}, "refractive index": {"bar": "missed, with an error in a change of 4.1% among films, against a bar of 3.5% and 19% for predicting no change", "least_change_taken_as_resolved": "7%"}, "dielectric constant κ": {"bar": "missed, with an error in a change of 37% (45% among films), against a bar of 15% and 90% for predicting no change", "least_change_taken_as_resolved": "45%"}, "Tauc gap": {"bar": "missed, with an error in a change of 23%, against a bar of 9% and 39% for predicting no change", "least_change_taken_as_resolved": "26%"}, "mean bond length": {"bar": "missed, with an error in a change of 2.7% among films, against a bar of 2% and 22% for predicting no change", "least_change_taken_as_resolved": "4%"}, "mean coordination number": {"bar": "missed, with an error in a change of 13% (15% among films), against a bar of 10% and 69% for predicting no change", "least_change_taken_as_resolved": "17%"}}}, "atoms_in_the_cell": {"Al": 24, "B": 16, "O": 60}, "density_g_per_cm3": 2.59, "youngs_modulus_gpa": 81.182, "mean_coordination": 3.9, "mean_bond_length_angstrom": 1.668, "formation_energy_ev_per_atom": -2.915, "bulk_modulus_gpa": 59.743, "shear_modulus_gpa": 31.873, "failures": [], "structure_from_the_learned_potential": {"cubic_cell_side_angstrom": 10.468, "positions_angstrom": {"Al": [[9.798, 6.16, 2.065], [3.756, 2.757, 4.049], [1.34, 6.533, 4.304], [4.324, 10.232, 3.205], [2.492, 1.746, 6.914], [6.442, 4.378, 4.81], [2.213, 9.96, 9.041], [3.42, 7.277, 8.128], [9.898, 0.323, 10.132], [8.418, 9.421, 5.074], [7.439, 7.02, 10.423], [1.992, 8.959, 6.198], [7.397, 9.802, 9.482], [10.017, 8.542, 7.833], [4.933, 0.912, 0.625], [0.183, 3.002, 8.519], [1.875, 1.788, 0.558], [1.145, 5.014, 7.169], [8.893, 2.979, 4.926], [9.096, 0.728, 7.275], [9.563, 2.918, 1.955], [4.664, 8.834, 0.112], [6.737, 1.428, 3.168], [5.02, 7.783, 5.664]], "B": [[9.319, 5.838, 8.504], [9.696, 5.41, 4.963], [5.148, 2.438, 6.352], [6.927, 5.548, 2.258], [6.686, 0.558, 6.703], [9.198, 8.69, 1.105], [9.243, 0.059, 2.637], [4.899, 6.38, 1.254], [4.209, 5.451, 4.622], [6.34, 9.021, 3.813], [1.782, 0.47, 4.508], [0.942, 2.414, 3.378], [7.614, 1.857, 0.614], [0.95, 4.356, 0.495], [6.106, 7.717, 7.985], [2.336, 6.031, 1.576]], "O": [[5.935, 3.5, 6.295], [2.987, 5.939, 4.594], [2.052, 5.141, 0.551], [7.913, 8.641, 0.652], [5.633, 5.362, 1.722], [8.089, 0.812, 10.339], [2.88, 0.892, 8.328], [10.018, 7.663, 1.221], [3.296, 8.577, 9.475], [7.181, 5.247, 3.494], [9.797, 6.2, 3.84], [8.377, 5.874, 9.433], [6.453, 10.102, 2.992], [4.668, 4.249, 4.073], [7.279, 8.265, 4.372], [8.662, 4.688, 5.455], [7.004, 8.089, 8.967], [4.254, 9.888, 1.475], [5.655, 10.179, 9.935], [0.694, 2.053, 1.884], [10.117, 3.257, 3.622], [5.485, 1.189, 6.8], [1.152, 8.072, 5.044], [4.973, 8.797, 4.163], [1.264, 8.997, 7.86], [6.385, 1.741, 1.291], [10.011, 1.407, 8.673], [0.518, 5.369, 5.555], [1.393, 6.333, 2.49], [5.274, 6.08, 5.249], [3.559, 1.914, 0.611], [1.23, 0.267, 10.323], [7.274, 2.799, 4.17], [7.26, 0.272, 5.503], [7.936, 6.095, 1.485], [2.665, 10.408, 3.669], [10.126, 4.671, 8.255], [1.977, 0.282, 5.903], [9.366, 9.728, 3.668], [6.245, 8.309, 6.783], [9.312, 9.439, 9.161], [5.577, 7.355, 0.536], [3.582, 6.621, 1.535], [1.471, 3.183, 7.299], [8.623, 1.289, 2.64], [3.775, 2.475, 5.89], [4.872, 1.486, 3.492], [1.019, 3.212, 10.131], [2.274, 6.038, 7.899], [0.758, 1.281, 4.214], [9.439, 9.57, 6.514], [9.692, 10.02, 1.374], [9.329, 2.098, 6.307], [9.736, 6.87, 7.718], [3.544, 8.223, 6.576], [10.298, 4.574, 1.264], [7.432, 0.331, 7.857], [8.351, 2.974, 0.715], [5.106, 6.855, 8.31], [2.168, 3.06, 3.509]]}}, "structure_relaxed_by_dft": {"cubic_cell_side_angstrom": 10.451, "positions_angstrom": {"Al": [[9.795, 6.161, 2.058], [3.747, 2.752, 4.048], [1.331, 6.529, 4.3], [4.305, 10.212, 3.198], [2.492, 1.737, 6.905], [6.428, 4.378, 4.812], [2.221, 9.936, 9.04], [3.422, 7.259, 8.118], [9.893, 0.329, 10.124], [8.408, 9.387, 5.069], [7.43, 7.007, 10.407], [1.987, 8.948, 6.196], [7.396, 9.797, 9.48], [10.006, 8.529, 7.829], [4.921, 0.922, 0.624], [0.179, 2.993, 8.486], [1.874, 1.797, 0.554], [1.153, 4.999, 7.149], [8.864, 2.979, 4.929], [9.091, 0.727, 7.259], [9.545, 2.93, 1.949], [4.67, 8.819, 0.118], [6.721, 1.43, 3.161], [5.013, 7.776, 5.656]], "B": [[9.294, 5.823, 8.485], [9.667, 5.406, 4.957], [5.142, 2.43, 6.352], [6.929, 5.524, 2.249], [6.678, 0.539, 6.695], [9.2, 8.677, 1.093], [9.237, 0.061, 2.633], [4.902, 6.348, 1.255], [4.196, 5.445, 4.622], [6.329, 8.996, 3.794], [1.756, 0.455, 4.486], [0.922, 2.411, 3.379], [7.598, 1.871, 0.619], [0.947, 4.356, 0.48], [6.109, 7.714, 7.962], [2.336, 6.024, 1.578]], "O": [[5.932, 3.492, 6.296], [2.973, 5.934, 4.597], [2.052, 5.14, 0.542], [7.908, 8.631, 0.655], [5.64, 5.316, 1.693], [8.091, 0.827, 10.331], [2.89, 0.877, 8.313], [10.024, 7.646, 1.184], [3.307, 8.552, 9.464], [7.164, 5.244, 3.495], [9.771, 6.198, 3.834], [8.343, 5.851, 9.411], [6.431, 10.089, 2.988], [4.657, 4.242, 4.069], [7.267, 8.237, 4.358], [8.63, 4.687, 5.46], [6.995, 8.086, 8.957], [4.236, 9.875, 1.467], [5.656, 10.169, 9.931], [0.689, 2.068, 1.871], [10.084, 3.261, 3.624], [5.476, 1.171, 6.784], [1.147, 8.073, 5.032], [4.953, 8.77, 4.147], [1.27, 8.982, 7.857], [6.369, 1.741, 1.298], [10.008, 1.396, 8.658], [0.511, 5.364, 5.547], [1.386, 6.328, 2.489], [5.27, 6.073, 5.25], [3.555, 1.935, 0.618], [1.242, 0.269, 10.314], [7.252, 2.792, 4.173], [7.266, 0.265, 5.495], [7.938, 6.092, 1.486], [2.644, 10.383, 3.648], [10.113, 4.662, 8.234], [1.969, 0.282, 5.888], [9.341, 9.704, 3.661], [6.243, 8.321, 6.764], [9.306, 9.427, 9.156], [5.58, 7.338, 0.545], [3.589, 6.592, 1.554], [1.475, 3.177, 7.275], [8.608, 1.29, 2.629], [3.769, 2.467, 5.88], [4.853, 1.478, 3.488], [1.016, 3.208, 10.1], [2.27, 6.03, 7.886], [0.724, 1.259, 4.188], [9.43, 9.553, 6.506], [9.7, 10.008, 1.373], [9.321, 2.114, 6.315], [9.708, 6.863, 7.705], [3.541, 8.216, 6.572], [10.281, 4.577, 1.254], [7.431, 0.329, 7.854], [8.321, 3.001, 0.728], [5.108, 6.839, 8.271], [2.152, 3.049, 3.532]]}}, "run_times": ["melt and quench on the learned potential PET-MAD-S 1.6 (with VASP's single points, to correct its pressure), 6 runs (100 atoms): 4,888 to 7,010 s each on 4 vCPUs (AMD EPYC, Intel Xeon).", "r²SCAN+rVV10 relaxation in VASP, 6 runs (100 atoms): 176 to 552 s each on 16 vCPUs (AMD EPYC, Intel Xeon).", "r²SCAN response to a field in VASP, 4 runs (100 atoms): 821 to 1,133 s each on 16 vCPUs (AMD EPYC).", "r²SCAN+rVV10 force constants in VASP, 4 runs (100 atoms): 474 to 586 s each on 16 vCPUs (AMD EPYC).", "r²SCAN+rVV10 elastic constants in VASP, 6 runs (100 atoms): 623 to 1,196 s each on 16 vCPUs (AMD EPYC, Intel Xeon).", "HSE06 levels in VASP, 4 runs (100 atoms): 113 to 219 s each on 16 vCPUs (AMD EPYC).", "r²SCAN optical spectrum in VASP, 4 runs (100 atoms): 287 to 473 s each on 16 vCPUs (AMD EPYC, Intel Xeon)."]}